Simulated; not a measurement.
{"formula": "Cs2SrPuO6", "space_group": "Fm-3m", "property": "phonon spectrum", "method": {"name": "harmonic phonons by finite displacements in r²SCAN", "program": "The DFT code for the forces and phonopy 4.13 for the interpolation, with our own scripts for the force constants and sums", "known_error": "In our tests of r²SCAN on insulators without moments, the highest optical frequency at Γ, without any longitudinal shift, was typically 1.3% from the measured one (91 crystals) and the entropy at 298 K 1.2% (62), with nine in ten within about 6 and 4%, but one soft polar mode was 30% too low."}, "notes": ["The force constants are from frozen waves at 3 distinct wavevectors, on a superlattice that is at least 12 Å across.", "The LO–TO splitting is from Born charges and ε∞ found by perturbation theory with r²SCAN.", "The sums over the modes are given whether or not the crystal survives to each temperature, and leave out anharmonicity and thermal expansion.", "An instability between the calculated wavevectors could be missed, as could a weak one to a uniform strain.", "The Debye temperature is that of a Debye spectrum with the same mean frequency, and can lie far from the usual one, which rests on the sound waves.", "The dispersion's lines are in the reciprocal axes of the conventional cell, and run from Γ up to the wave that doubles the primitive cell. A point with * is interpolated, which is least sure for the lowest branches, and can make a real mode imaginary. At ζ = 0 the longitudinal modes have their shift for that direction.", "The vibrations are calculated without spin–orbit coupling, which can shift them with such heavy atoms.", "We haven't tested the vibrations of any compound of Np, Pu, Am or Cm against measurement.", "The remaining notes are on the crystal's structure and ground state.", "The ground state's two gaps alone don't show whether spin–orbit coupling has inverted the bands.", "Where empty 5f levels set the gap, that in r²SCAN can be far narrower than a hybrid functional's, and we haven't tested it against measurement.", "With spin–orbit coupling a gap in r²SCAN is usually too narrow, unless the bands are inverted, so it needn't be nearer the real one than the gap without."], "values": {"has_imaginary_modes": false, "highest_frequency_cm-1": 715, "optical_frequencies_at_gamma_cm-1": [82, 82, 82, 95, 95, 95, 122, 122, 122, 135, 135, 135, 198, 198, 198, 291, 291, 291, 304, 304, 304, 396, 396, 581, 581, 581, 715], "frequencies_at_zone_boundary_cm-1": {"L": [58, 58, 71, 71, 76, 77, 102, 102, 112, 122, 122, 131, 140, 140, 147, 194, 212, 212, 284, 284, 303, 303, 320, 327, 396, 396, 578, 578, 683, 705], "X": [63, 63, 72, 72, 73, 79, 79, 89, 96, 128, 129, 138, 138, 150, 150, 206, 206, 209, 280, 280, 305, 305, 321, 322, 390, 536, 579, 579, 604, 707]}, "dispersion_cm-1": {"(ζ, 0, 0)": {"ζ = 0": [0, 0, 0, 82, 82, 82, 95, 95, 99, 123, 123, 123, 135, 135, 178, 198, 198, 198, 291, 291, 291, 304, 304, 315, 396, 396, 581, 581, 674, 715], "ζ = 1/2*": [40, 40, 68, 75, 75, 78, 90, 90, 107, 125, 132, 132, 142, 142, 148, 202, 202, 204, 286, 286, 305, 305, 307, 320, 391, 438, 579, 579, 660, 710], "ζ = 1": [63, 63, 72, 72, 73, 79, 79, 89, 96, 128, 129, 138, 138, 150, 150, 206, 206, 209, 280, 280, 305, 305, 321, 322, 390, 536, 579, 579, 604, 707]}, "(ζ, ζ, 0)": {"ζ = 0": [0, 0, 0, 82, 82, 82, 95, 95, 99, 123, 123, 123, 135, 135, 178, 198, 198, 198, 291, 291, 291, 304, 304, 315, 396, 396, 581, 581, 674, 715], "ζ = 1/2*": [53, 56, 70, 74, 77, 80, 88, 100, 102, 122, 133, 134, 137, 144, 146, 199, 206, 212, 285, 292, 295, 301, 317, 325, 398, 421, 579, 584, 666, 706], "ζ = 1": [63, 63, 72, 72, 73, 79, 79, 89, 96, 128, 129, 138, 138, 150, 150, 206, 206, 209, 280, 280, 305, 305, 321, 322, 390, 536, 579, 579, 604, 707]}, "(ζ, ζ, ζ)": {"ζ = 0": [0, 0, 0, 82, 82, 82, 95, 95, 99, 123, 123, 123, 135, 135, 178, 198, 198, 198, 291, 291, 291, 304, 304, 315, 396, 396, 581, 581, 674, 715], "ζ = 1/4*": [37, 37, 63, 78, 78, 78, 94, 98, 98, 126, 126, 127, 135, 135, 167, 196, 205, 205, 288, 288, 303, 303, 305, 322, 396, 396, 580, 580, 677, 711], "ζ = 1/2": [58, 58, 71, 71, 76, 77, 102, 102, 112, 122, 122, 131, 140, 140, 147, 194, 212, 212, 284, 284, 303, 303, 320, 327, 396, 396, 578, 578, 683, 705]}}, "density_of_states": {"bin_width_cm-1": 40, "percent_of_modes": [1, 19, 10, 20, 2, 8, 0, 15, 4, 4, 2, 1, 0, 0, 7, 1, 3, 3]}, "mean_frequency_cm-1": 243, "mean_frequency_by_element_cm-1": {"Cs": 78, "Sr": 127, "Pu": 180, "O": 329}, "debye_temperature_of_the_mean_frequency_K": 467, "widest_gap_cm-1": 66, "branch_groups": [{"branches": 9, "range_cm-1": [0, 112], "kinetic_energy_percent": {"Cs": 64, "Pu": 22}}, {"branches": 6, "range_cm-1": [121, 178], "kinetic_energy_percent": {"O": 52, "Sr": 39}}, {"branches": 3, "range_cm-1": [194, 213], "kinetic_energy_percent": {"O": 100}}, {"branches": 6, "range_cm-1": [279, 327], "kinetic_energy_percent": {"O": 94}}, {"branches": 2, "range_cm-1": [390, 536], "kinetic_energy_percent": {"O": 99}}, {"branches": 3, "range_cm-1": [578, 683], "kinetic_energy_percent": {"O": 88, "Pu": 12}}, {"branches": 1, "range_cm-1": [705, 715], "kinetic_energy_percent": {"O": 100}}], "zero_point_energy_meV_per_atom": 45.3, "vibrational_free_energy_meV_per_atom": {"50 K": 45, "100 K": 41, "200 K": 24, "298 K": -3, "600 K": -124, "1000 K": -342}, "vibrational_entropy_J_per_K_mol_atoms": {"50 K": 3.7, "100 K": 10.6, "200 K": 21.8, "298 K": 29.9, "600 K": 46.0, "1000 K": 58.4}, "isochoric_heat_capacity_J_per_K_mol_atoms": {"50 K": 6.9, "100 K": 13.1, "200 K": 19.0, "298 K": 21.5, "600 K": 23.9, "1000 K": 24.6}, "isochoric_specific_heat_at_298_K_J_per_g_K": 0.31, "mean_on_site_force_constant_N_per_m": {"Cs": 51, "Sr": 89, "Pu": 910, "O": 132}, "rms_displacement_along_one_axis_at_298_K_Å": {"Cs": 0.106, "Sr": 0.086, "Pu": 0.069, "O": 0.113}, "rms_displacement_along_one_axis_at_0_K_Å": {"Cs": 0.042, "Sr": 0.041, "Pu": 0.027, "O": 0.067}}, "structure": {"cell": {"a": 9.016}, "sites": [["Cs", "8c", 0.25, 0.25, 0.25], ["Sr", "4a", 0, 0, 0], ["Pu", "4b", 0.5, 0.5, 0.5], ["O", "24e", 0.2814, 0, 0]], "relaxed_in": "r²SCAN", "starting_structure": "a calculated one from the Alexandria database"}, "ground_state": {"method": "r²SCAN", "program": "dft", "energy_above_hull_meV_per_atom": 54, "magnetic_order": "none"}, "notes_on_the_results": {"notes": ["The optical frequencies at Γ are without the shift of the longitudinal modes, which takes none above the highest.", "The zone's boundary is listed only where a wave doubles the cell. The softest mode there has 61% of its kinetic energy on Cs, 29% on Pu and 10% on O, and moves the atoms mostly across the wavevector. Cs moves furthest."]}, "run_times": {"this_property": ["r²SCAN single point (10 atoms, 8×8×8 k-mesh): 18 s on 4 vCPUs (Intel Xeon).", "r²SCAN single point, 12 runs: from 68 s (10 atoms, 8×8×8 k-mesh) to 4.0 min (20 atoms, 256 k-points) on 16 vCPUs, summing to 25 min.", "r²SCAN DFPT permittivity and Born charges with their ground state (10 atoms, 6×6×6 k-mesh, 6×6×6 k-mesh for the field's response in a reduced basis, 10×10×10 k-mesh for the sum of the electric susceptibility): 33 s on 16 vCPUs (AMD EPYC).", "phonopy, phonon spectrum and thermal properties from given force constants (10 atoms): 2 s on 4 vCPUs (AMD EPYC).", "phonopy, phonon density of states from given force constants (10 atoms): 2 s on 4 vCPUs (AMD EPYC).", "phonopy, phonon dispersion from given force constants (10 atoms): 2 s on 4 vCPUs (AMD EPYC).", "Together these used 6.9 vCPU-hours."]}}